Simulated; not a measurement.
{"formula": "SrZrF6", "space_group": "Cmme", "property": "point defect", "of": {"defect": "interstitial Sr"}, "method": {"name": "HSE06 supercell at one k-point, with the atoms held where r²SCAN left them after a search in PBEsol, and corrected for its size, with a higher spin's energy counted from its closed shell's by a second code", "program": "VASP 6.6.1, with our DFT code for the band gap and the permittivities, our DFT code for the energy of a higher spin against its closed shell, and pydefect 0.10.1 for the correction", "known_error": "This sort of defect wasn't checked systematically, but donors' levels deeper than 0.1 eV were 0.3 eV from measured ones on average, and anion vacancies' 0.5 eV. None of those checks against measurement had a state whose energy was counted from its closed shell's by a second code, as one is here."}, "notes": ["Charges from +2 to 0 were calculated, in a supercell of 96 atoms whose images lie 10.7 Å apart. There, at one mean-value k-point, away from Γ, VASP relaxed seven defect structures with PBEsol, and then, with r²SCAN, the best at each charge that the defect held. A relaxation stops, often at its first step in the second functional, once it is predicted to gain under 4 meV more in the first or 8 meV in the second, and that gain is counted. One that runs out of steps may have up to 50 meV left. The size correction (after Kumagai and Oba) uses a static permittivity of 8.4 to 14.4 by axis.", "The remaining notes are on the crystal's structure and ground state.", "The gap of a halide in r²SCAN is typically 25 to 35% too narrow, by our tests."], "caution": "Some of these results are doubtful; see the notes after them.", "values": {"host_band_gap_eV": 8.72, "stable_charges": [2, 1, 0], "further_charges_may_be_stable": true, "transition_levels": [{"charges": "+2/+1", "above_valence_band_eV": 6.9, "below_conduction_band_eV": 1.82}, {"charges": "+1/0", "above_valence_band_eV": 7.81, "below_conduction_band_eV": 0.91}]}, "structure": {"cell": {"a": 7.55, "b": 10.946, "c": 5.332}, "sites": [["Sr", "4g", 0, 0.25, 0.4531], ["Zr", "4a", 0.25, 0, 0], ["F", "8m", 0, 0.0764, 0.1543], ["F", "16o", 0.1888, 0.1281, 0.7385]], "relaxed_in": "r²SCAN", "starting_structure": "a calculated one from the Materials Project"}, "ground_state": {"method": "r²SCAN", "program": "our DFT code", "energy_above_hull_meV_per_atom": 0, "magnetic_order": "none"}, "notes_on_the_results": {"notes": ["VASP then ran HSE06 on three of the defect's structures and on the perfect cell, with the atoms held. Those are the states that were stable in r²SCAN or might become so, and the hybrid hasn't tested any other charge. The valence-band top is the perfect cell's highest level, moved by r²SCAN's step from its k-point to the true top, and the gap of 8.7 eV is HSE06's by our DFT code.", "As the Fermi level rises through the gap, the defect's charge goes from +2 to +1, then 0. (+2/+1) lies 6.90 eV above the valence-band top and 1.82 eV below the conduction-band bottom. (+1/0) lies 7.81 eV above the valence-band top and 0.91 eV below the conduction-band bottom. No negative state was found to be stable in the gap.", "Counting from the valence-band top, the study from r²SCAN's energies, in the same gap, has (+2/+1) at 6.90 eV; (+1/0) at 7.77 eV.", "At a charge of +2, it has 7 F at 2.34 to 2.84 Å. At a charge of +1, with one unpaired electron and 89% of the atoms' spin on one Zr, it has 8 F at 2.29 to 2.63 Å. At a charge of 0, with two unpaired electrons and 73% of the atoms' spin on two Zr, it has 8 F at 2.32 to 2.60 Å.", "Where a closed shell's last filled and first empty orbitals lay close in energy and were at least partly localised, our DFT code relaxed it in r²SCAN both without spin and as a triplet. For the charge of 0, where they lay 0.78 eV apart, the triplet was then relaxed in VASP too, and there it lies 0.04 eV lower than the closed shell, and so takes its place. So the spin at 0 is unsure in r²SCAN. Our DFT code then ran HSE06 on both spins, each held at its own structure in r²SCAN. The higher spin's energy is VASP's for the closed shell plus our DFT code's difference, and its atoms' spins are our DFT code's, by Hirshfeld's partition. In HSE06 the triplet at 0 is 0.40 eV lower than the closed shell, and takes its place. No state with opposed spins and no net moment was sought.", "No run was made at a negative charge, since the search stops where PBEsol shows no level of the defect's own for more electrons, so such a state isn't ruled out.", "Each charge's spin was chosen at a k-point that splits degenerate levels, and in PBEsol unless another came close there or a triplet was run as above, so a higher one may be the true one. Only its likeliest places were calculated, so a lower one may have been missed. Only the nearest neighbours are listed, so longer bonds may be left out.", "HSE06 often makes so wide a gap too narrow, by a few tenths of an eV or, in the widest, by over 2 eV, so levels may lie further from one edge or both than is given, and one just inside the true gap may be missed."]}, "run_times": {"this_property": ["Our DFT code, r²SCAN single point (16 atoms, 54 k-points): 13 s on 4 vCPUs (Intel Xeon).", "Our DFT code, HSE06 single point with band energies (16 atoms, 36 k-points, bands at 1 k-point): 53 s on 16 vCPUs (Intel Xeon).", "Our DFT code, r²SCAN single point with band energies (16 atoms, 90 k-points, bands at 4 k-points): 15 s on 4 vCPUs (Intel Xeon).", "Our DFT code, r²SCAN DFPT Γ-point phonons, permittivity and Born charges with their ground state (16 atoms, 54 k-points, further k-points of its own for the field's response): 24 s on 16 vCPUs (AMD EPYC).", "pydefect, finite-size charge corrections, 9 runs: 2 to 3 s each on 4 vCPUs, summing to 26 s.", "Our DFT code, r²SCAN relaxation of a supercell's atoms, to compare its spins, 2 runs (97 atoms, 1 k-point): 2.1 min (2 steps) and 6.8 min (spin-polarised, 5 steps) on 4 vCPUs (Intel Xeon).", "Our DFT code, HSE06 single point of a supercell, to compare its spins, 2 runs (97 atoms, 1 k-point): 6.9 min and 13 min (spin-polarised) on 4 vCPUs (Intel Xeon).", "Its runs, timed or not, include those on the perfect crystal, and the semilocal search for the defect's structures."]}}